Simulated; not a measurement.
{"formula": "Sr3LaMn2W2O12", "space_group": "P2_1", "property": "refractive index and optical absorption", "method": {"name": "r²SCAN+U by independent particles, moved to HSE06's gap, without excitons, local fields, phonons or spin–orbit coupling", "program": "dft", "known_error": "We have no test on magnets, and in our tests on 54 other crystals with direct gaps over 1.2 eV, it missed the refractive index measured below the gap by 3% on average."}, "notes": ["In a magnet one shift for all transitions is crude, and those within an ion's own shell, which colour many such crystals, are missing. If p, d or f levels of W form a band edge, spin–orbit coupling mixes them, which can brighten a weak or forbidden transition, though not one that parity forbids, and can shrink the spread between polarisations. r²SCAN+U misplaces the f levels of La, so the transitions from or to them are unreliable.", "Spin–orbit coupling, which is left out, may change the gap and this spectrum.", "The onsets share the error of HSE06's gap. In our tests on 44 magnetic insulators of 3d metals, HSE06 missed the measured gap, mostly an edge of absorption, by 0.7 eV on average, and was usually too wide.", "Coordinates of k are in the reciprocal axes of the conventional cell.", "The remaining notes are on the crystal's structure and ground state.", "The gap in r²SCAN+U may be too narrow, but a U on Mo or W can also open a gap in a crystal that is really a metal.", "The magnetic orders were compared without spin–orbit coupling, which is strong on W, and can change which is lowest.", "r²SCAN+U can choose the wrong magnetic order, or give one to a crystal that really has none."], "caution": "Some of these results are doubtful; see the notes after them.", "values": {"refractive_index_at_long_wavelengths": 2.24, "electronic_permittivity": 5.0, "refractive_index_at_589_nm": 2.4, "refractive_index_at_589_nm_by_polarisation": {"nearly perpendicular to the bc plane": 2.35, "along b": 2.36, "at 6° from c": 2.47}, "birefringence_at_long_wavelengths": 0.042, "birefringence_at_589_nm": 0.122, "abbe_number": null, "onset_of_direct_absorption_at_1_per_μm_eV": 2.03, "onset_above_band_gap_eV": 1.5, "onset_of_direct_absorption_at_10_per_μm_eV": 4.01, "direct_absorption_at_589_nm_per_μm": 1.3, "efficiency_of_an_ideal_solar_cell_0.5_μm_thick_by_direct_absorption_percent": 5.8}, "structure": {"cell": {"a": 5.693, "b": 5.766, "c": 15.946, "beta": 90.25}, "sites": [["Sr", "2a", 0.236, 0.0077, 0.0002], ["Sr", "2a", 0.2441, 1, 0.4992], ["Sr", "2a", 0.2599, 0.9344, 0.7549], ["La", "2a", 0.2578, 0.9287, 0.2428], ["Mn", "2a", 0.2477, 0.4647, 0.3744], ["Mn", "2a", 0.254, 0.4716, 0.8772], ["W", "2a", 0.2458, 0.4702, 0.124], ["W", "2a", 0.2494, 0.4671, 0.6243], ["O", "2a", -0.013, 0.264, 0.6065], ["O", "2a", 0.0322, 0.7669, 0.8899], ["O", "2a", 0.0464, 0.7537, 0.1088], ["O", "2a", 0.0547, 0.7335, 0.6039], ["O", "2a", 0.1694, 0.4844, 0.7407], ["O", "2a", 0.178, 0.4912, 0.2452], ["O", "2a", 0.3207, 0.4501, 0.5066], ["O", "2a", 0.3277, 0.4582, 0.01], ["O", "2a", 0.4439, 0.186, 0.15], ["O", "2a", 0.4548, 0.2055, 0.6457], ["O", "2a", 0.478, 0.1631, 0.3553], ["O", "2a", 0.4834, 0.1882, 0.8511]], "relaxed_in": "r²SCAN+U (U = 1.7 eV on Mn and 3 eV on W)", "starting_structure": "a calculated one from the Materials Project"}, "ground_state": {"method": "r²SCAN+U", "program": "dft", "energy_above_hull_meV_per_atom": 18, "magnetic_order": "antiferromagnetic"}, "notes_on_the_results": {"notes": ["Every transition is moved down by 0.08 eV, which makes the least direct gap 0.87 eV, as in HSE06. The band gap in HSE06 is 0.53 eV, and without phonons nothing is absorbed between the two. The calculated cell is nearly 2 copies of a smaller one, whose bands it folds together, so the least direct gap here may be an indirect gap of that smaller cell.", "The transition across r²SCAN+U's least direct gap, at the zone-boundary point k = (0.5, 0.5, 0) in this cell's folded zone, is forbidden or nearly so: its Kane energy 2|p|²/m is under 0.01 eV. No transition at that point up to 3.0 eV higher has a mean Kane energy of 1 eV.", "Direct absorption that is under 1 per μm, but can still matter in a thick piece, begins at the least direct gap of 0.87 eV.", "Some polarisation reaches 1 per μm at 1.26 eV, but from 1.40 to 2.00 eV none does, and only at 2.16 eV do they all. The first polarisation lies at 39° from c and the last along b, 90° apart. In between, the strongest absorption falls back to 0.50 per μm, at 1.72 eV.", "Up to 8 eV, the mean ε₂, smoothed by 0.1 eV, has peaks of 1.2 at 2.8 eV and 5.2 at 5.0 eV.", "Light of 589 nm lies above the direct gap, so the index there is the real part of a complex one, which we haven't tested and which can change fast with the wavelength. The mean index rises by 0.0638 from 656 to 486 nm, for an Abbe number of 21.9, which doesn't count, since the crystal absorbs at or near those wavelengths.", "Sunlight (AM1.5G) offers 65.9 mA/cm² above the band gap of 0.53 eV, of which a film 500 nm thick on a mirror, with no reflection at its front, absorbs 25.9 by direct transitions. With only the radiative loss of a perfect absorber with that gap, a film's efficiency would be 5.8%.", "A weaker band lies below the main absorption, and the onset at 1 per μm may be either's.", "HSE06 can hold up moments and open a false gap in a compound of a 4d or 5d metal that is really a metal, as many ruthenates and molybdates are.", "The remaining notes are on the crystal's structure and ground state.", "Another structure of this formula, one from the Materials Project in space group P1, lies 6 meV per atom below the crystal.", "The lowest calculated mixture of competing phases rests on the fitted energy of W, with which that metal's compounds are usually off by 0.1 eV for each of its atoms, and seldom by over 0.3. Alloys and other metal-rich compounds of W are left out in r²SCAN+U, and one of them might lower the mixture."]}, "run_times": {"this_property": ["HSE06 single point with band energies, 2 runs (40 atoms, 18 k-points, spin-polarised): 2.2 min (bands at 7 k-points) and 2.4 min (bands at 8 k-points) on 32 vCPUs (AMD EPYC).", "PBEsol+U single point, 2 runs (40 atoms, 9 k-points, spin-polarised): 41 s to 2.5 min each on 4 vCPUs.", "PBEsol+U search for the lowest filling of the orbitals (40 atoms, 9 k-points, spin-polarised, light settings): 7.1 min on 4 vCPUs (AMD EPYC).", "r²SCAN+U single point with independent-particle optics (40 atoms, 80 k-points, 40-point k-mesh for the optics, 380 bands, k·p interpolation between the k-points, spin-polarised): 6.5 min on 16 vCPUs (AMD EPYC).", "r²SCAN+U single point with independent-particle optics (40 atoms, 80 k-points, 1 k-point for the optics, 145 empty bands, spin-polarised): 10 min on 16 vCPUs (AMD EPYC).", "Together these used 7.6 vCPU-hours."]}}